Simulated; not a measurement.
{"formula": "Ni3Pt3Al2", "space_group": "Pmmm", "property": "Bader charges", "method": {"name": "r²SCAN, with Bader's analysis of the density", "program": "our DFT code", "known_error": "In our tests on over 100 crystals, our DFT code's and VASP's mean charges of an element differed by 0.01 e in the median, and by about 0.3 e at most, in perchlorates, where our DFT code's match a calculation with all the electrons."}, "notes": ["Sites are numbered by element in the order of the structure's list, and are given only where an element's atoms differ by 0.05 e or more.", "A Bader charge is not an oxidation state: in a salt it's usually smaller, and in an alloy it also counts how the atoms share the space.", "Our own script averages the atoms' charges, and gives any maximum of the density on a bond between two like atoms of a non-metal or metalloid to those atoms.", "Electrons between the atoms, as in an electride, count as an atom's unless the density has a maximum there.", "The values leave out spin–orbit coupling.", "The remaining notes are on the crystal's structure and ground state.", "r²SCAN can give a metal moments that are too large, or that the real one lacks, and can choose the wrong order."], "values": {"mean_charges_e": {"Ni": -0.05, "Pt": -1.36, "Al": 2.11}, "charges_of_unlike_sites_e": {"Ni1": -0.23, "Ni2": 0.05, "Pt1": -1.17, "Pt2": -1.76, "Pt3": -1.15}, "mean_basin_volumes_Å3": {"Ni": 11.6, "Pt": 19.7, "Al": 5.1}}, "structure": {"cell": {"a": 3.787, "b": 3.839, "c": 7.139}, "sites": [["Ni", "1a", 0, 0, 0], ["Ni", "2s", 0.5, 0, 0.2427], ["Pt", "1c", 0, 0, 0.5], ["Pt", "1f", 0.5, 0.5, 0], ["Pt", "1h", 0.5, 0.5, 0.5], ["Al", "2r", 0, 0.5, 0.2453]], "relaxed_in": "r²SCAN", "starting_structure": "a calculated one from the Alexandria database"}, "ground_state": {"method": "r²SCAN", "program": "our DFT code", "energy_above_hull_meV_per_atom": 16, "magnetic_order": "ferromagnetic"}, "run_times": {"this_property": ["Our DFT code, r²SCAN single point with Bader charges (8 atoms, 924 k-points, spin-polarised): 33 s on 16 vCPUs (AMD EPYC)."]}}